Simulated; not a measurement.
{"formula": "Pd2CuZn6", "space_group": "P6/mmm", "property": "orbital make-up of the electronic states", "method": {"name": "r²SCAN, with Löwdin's projections of the states", "program": "our DFT code", "known_error": "In our tests on 61 crystals, our DFT code and VASP agreed within 0.05 eV on a centre and 1 point on a share nine times in ten, but another choice of orbitals often changes a share by 10 to 60% of itself, and typically moves a centre by 0.1 eV, or by 0.3 for an early metal's d and 0.7 for a metal's p."}, "notes": ["Our DFT code projects the states on free atoms' orbitals, made orthogonal by Löwdin's method, and our own script averages over energy, so counts and shares are approximate.", "A shell's centre is the mean energy of the middle 80% of its filled states, over all its element's atoms, and its marks are the means around their 10% and 90% points. Its count includes its share of the bonds, so a formally empty shell has one too.", "In our tests against measurement (in arXiv:1505.05245 and arXiv:2007.11150), r²SCAN put the d states of Zn and Cd 1.6 to 3.2 eV too high.", "Energies are from the Fermi level, and states are counted down to −12 eV, or −17 for Zn 3d. A shell may have gaps between its marks, so its centre is a mean and needn't be a level. Weight in a distant band can pull a mark far out, and the centre too.", "Densities of states are of both spins, and are converged to about 5%, except beside narrow peaks and in dips. Those at the Fermi level are averaged over about 0.1 eV, so beside a steep edge they take in its tail."], "caution": "Some of these results are doubtful; see the notes after them.", "values": {"filled_shells": {"Pd 4d": {"electrons_per_atom": 9.5, "centre_eV": -3.32, "lower_mark_eV": -5.4, "upper_mark_eV": -1.8}, "Cu 3d": {"electrons_per_atom": 9.8, "centre_eV": -3.28, "lower_mark_eV": -4.2, "upper_mark_eV": -2.6}, "Zn 3d": {"electrons_per_atom": 10.0, "centre_eV": -7.87, "lower_mark_eV": -8.5, "upper_mark_eV": -7.2}}, "states_at_the_fermi_level_per_eV_per_atom": 0.32, "mean_states_per_eV_per_atom_in_ranges_from_the_fermi_level": {"−1.5 to 0 eV": 0.29, "−0.3 to 0 eV": 0.27, "0 to 0.3 eV": 0.27, "0 to 1.5 eV": 0.22}, "shares_at_the_fermi_level_percent": {"Pd 4d": 26, "Cu 3d": 3, "Zn 3d": 1, "the rest": 70}, "states_at_the_fermi_level_per_eV_per_atom_of_its_element": {"Pd 4d": 0.38, "Cu 3d": 0.081, "Zn 3d": 0.006}}, "structure": {"cell": {"a": 7.272, "c": 2.695}, "sites": [["Pd", "2c", "1/3", "2/3", 0], ["Cu", "1a", 0, 0, 0], ["Zn", "6k", 0.3324, 0, 0.5]], "relaxed_in": "r²SCAN", "starting_structure": "a calculated one from the Alexandria database"}, "ground_state": {"method": "r²SCAN", "program": "our DFT code", "energy_above_hull_meV_per_atom": 94, "magnetic_order": "none"}, "notes_on_the_results": {"notes": ["Within 1.5 eV of the Fermi level the density of states, per eV and atom and averaged over about 0.1 eV, is highest (0.37) at the lower end of that range. Within 1.5 eV of the Fermi level it is lowest (0.18) at +0.70 eV.", "The rest of the states lies in shells that aren't named, such as most elements' outer s, or in no orbital, as between the atoms. At the Fermi level it is so large that the named shells are a poor description. Most metals' empty p shells aren't projected on, so their neighbours' counts and shares take in part of that weight."]}, "run_times": {"this_property": ["Our DFT code, r²SCAN single point with density of states (9 atoms, 468 k-points, 2,904-point k-mesh for the density of states): 14 s on 16 vCPUs (AMD EPYC)."]}}